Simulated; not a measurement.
{"title": "Diffusion of Y through RhSi, by Rh vacancies", "series": ["Guests in RhSi, on the Rh site", "Y in silicides, on a metal's site"], "method": "Plane-wave PAW DFT in our DFT code, in a neutral periodic cell of the ideal crystal, of fixed size, at 0 K, with no zero-point energy or spin–orbit coupling. The learned potential PET-OMat-S 1.0 proposed starting structures, and gives none of the values. r²SCAN relaxed them with quicker settings: a 2×2×2 k-mesh, a smearing of 0.2 eV, coarser grids, larger cores for a host's late metals, and plane waves that fade out around 390 eV. r²SCAN's energies are single points at those structures, on a 6×6×5 mesh (interpolated from a coarser one) with that cutoff at 450 eV and a search for lower electronic and magnetic states, and are extrapolated from a smearing of 0.1 eV to none. PBEsol, RPBE and optB86b-vdW gave single points on the coarse mesh, with spin only where r²SCAN has moments and with those structures stretched to each one's own lattice, and take r²SCAN's correction for the mesh.", "search": "The potential found 28 forms and tried 139 paths between them. r²SCAN then made 30 relaxations, screened the saddles that could matter by single points, and made 16 climbing-image elastic bands, from bent starts. No saddle's vibrations were calculated. The search allows one vacancy, within 5.2 Å of the guest, and at most one host atom on a wrong site, so it leaves out clusters of vacancies. This is diffusion through the perfect lattice, while in a real film grain boundaries are often much faster.", "definitions": "The migration barrier is the highest saddle of the lowest path found on which the guest can travel without end, over the defect's lowest form. The pair has to travel as a whole, so the vacancy must also get round the guest, or leave it and come back. A binding energy is positive where the two attract. The activation energies are the highest saddle over the lone guest on its site, with and without the cost of making the vacancy, and hold at low temperature while few guests are paired. But where a vacancy costs less than the binding energy, most guests on these sites are paired in equilibrium, so the one with equilibrium vacancies counts from the pair, and equals the migration barrier. Clusters aren't allowed for. A guest that prefers another sort of site has to pay that difference too. A removed host atom goes to a reservoir at either of two limits. Each is where the host meets that pure element (face-centred cubic Rh; diamond-cubic Si) or, if that comes first, where the other element's vacancies cost nothing. Each method has its own limits, which are named as in r²SCAN. These are outer bounds, which ignore antisites, the host's other compounds and any that the guest would form. A relaxation volume is by how much the defect would swell the crystal at a fixed shape (which the bulk modulus also assumes), and directions are on the conventional cell's three axes.", "known_errors": "Against measurements, the main method's activation energies with equilibrium vacancies, taken at a pure element's chemical potential or midway between the two and not at these records' narrower limits, were 51% off on average (2.25 eV, and at worst 101% too high, for Mo in MoSi₂) for 10 cases in TiC, ZrC, NbC, NiAl, MoSi₂, TiSi₂, CoSi₂ and TiN, and 9 were too high. That misses our mark for the values. The other functionals erred alike. The cell's size and the search's limits explain a part. The rest, which wasn't tested, is probably that real samples are off stoichiometry, and diffuse by clusters of defects or along boundaries. So diffusion in a real film may be many decades faster. The barrier wasn't checked apart from the other terms. In tests, a final mesh 1.6 times as dense moved 9 barriers by 0.01 eV on average (0.4% of their size, and 0.03 eV at most), and 21 vacancies' formation energies by 0.03 eV on average (1.4% of their size, and 0.13 eV at most). Cells of twice the size moved 14 barriers by 0.09 eV on average (3.0% of their size, and 0.39 eV at most), and 12 vacancies' formation energies by 0.07 eV on average (2.3% of their size, and 0.29 eV at most). VASP in our DFT code's place moved 7 barriers by 0.01 eV on average (0.3% of their size, and 0.02 eV at most), and 4 vacancies' formation energies by 0.01 eV on average (0.3% of their size, and 0.02 eV at most). The search can miss a lower path or form. Of 53 routes that a test searched again, twice as hard and with other potentials, 4 ended with a saddle or a resting form over 0.1 eV lower, and 2 with one that much higher, by up to 23% of the barrier. Binding energies are less sure in proportion. The denser mesh moved 7 of them by 0.03 eV on average (9% of their size, and 0.06 eV at most), and the larger cells moved 10 by 0.04 eV (10%, and 0.14 eV at most).", "doubts": ["Some of these results are doubtful; see the notes after them."], "host": {"name": "RhSi", "structure": "MnP type", "space_group": "Pnma (62)", "r²SCAN lattice constants, Å": [5.545, 3.092, 6.376], "r²SCAN bulk modulus, GPa": 218, "supercell": "96 sites, at least 11.26 Å from their images", "formation energy, eV per atom": {"r²SCAN": -0.85, "PBEsol": -0.88, "RPBE": -0.79, "optB86b-vdW": -0.78}, "r²SCAN mean Bader charges, e": {"Rh": -0.81, "Si": 0.81}, "r²SCAN chemical potentials, in eV from the pure elements'": {"Rh-rich": {"Rh": 0.0, "Si": -1.69}, "Si-rich": {"Rh": -1.69, "Si": 0.0}}}, "values": {"migration barrier, eV": {"r²SCAN": 2.38, "PBEsol": 2.56, "RPBE": 2.19, "optB86b-vdW": 2.36}, "vacancy's formation energy, eV": {"against pure Rh": {"r²SCAN": 2.96, "PBEsol": 2.87, "RPBE": 2.72, "optB86b-vdW": 2.73}, "Rh-rich": {"r²SCAN": 2.96, "PBEsol": 2.87, "RPBE": 2.72, "optB86b-vdW": 2.73}, "Si-rich": {"r²SCAN": 1.27, "PBEsol": 1.1, "RPBE": 1.14, "optB86b-vdW": 1.16}}, "activation energy with equilibrium vacancies, eV": {"Rh-rich": {"r²SCAN": 3.73, "PBEsol": 3.93, "RPBE": 3.54, "optB86b-vdW": 3.69}, "Si-rich": {"r²SCAN": 2.38, "PBEsol": 2.56, "RPBE": 2.19, "optB86b-vdW": 2.36}}, "binding energy of the lowest pair, eV": {"r²SCAN": 1.61, "PBEsol": 1.51, "RPBE": 1.38, "optB86b-vdW": 1.4}, "activation energy at a fixed concentration of vacancies, eV": {"r²SCAN": 0.77, "PBEsol": 1.06, "RPBE": 0.82, "optB86b-vdW": 0.95}, "r²SCAN binding energy of a pair 4.2 Å apart, partly with the quicker settings, eV": 0.51, "directions": "That barrier is for travel along [0 1 0] or any equivalent. A vacancy that goes further than 5.2 Å from the guest wasn't tried, and might open more directions at that barrier.", "migration barrier in all three dimensions (an upper bound), eV": {"r²SCAN": 2.93, "PBEsol": 3.0, "RPBE": 2.67, "optB86b-vdW": 2.82}, "agreement": "r²SCAN, PBEsol, RPBE and optB86b-vdW put the migration barrier from 2.19 to 2.56 eV, a spread of 16% of r²SCAN's value."}, "rates": {"about": "Each is log₁₀ of a rate in s⁻¹, as ν exp(−E/kT) with that functional's energy. ν is 5 THz, the frequency in a sine-shaped well of the limiting hop's r²SCAN height, length and mass. That leaves out the entropy and the number of equivalent hops, which can add two or more decades, and an error of 0.1 eV is 0.75 decades at 400 °C.", "one pair's passages over the highest saddle": {"100 °C": {"r²SCAN": -19.5, "PBEsol": -21.9, "RPBE": -16.9, "optB86b-vdW": -19.1}, "400 °C": {"r²SCAN": -5.1, "PBEsol": -6.5, "RPBE": -3.7, "optB86b-vdW": -5.0}, "800 °C": {"r²SCAN": 1.5, "PBEsol": 0.7, "RPBE": 2.4, "optB86b-vdW": 1.6}}}, "the lowest form, in r²SCAN": {"form": "The guest lies off the sites, 1.02 Å from the nearest. Empty or shared sites: Rh (1.0 Å from the guest), Si (1.4 Å from the guest), Rh (3.6 Å from the guest). An atom of Si (3.1 Å from the guest) lies off the sites, 2.4 Å from an atom of Rh.", "guest's nearest atoms' distances, Å": {"Rh": [2.7, 2.74, 2.74, 3.17, 3.24], "Si": [2.86, 2.87, 2.93, 2.96, 3.06, 3.35, 3.38, 3.43, 3.46, 3.5]}, "guest's Bader charge, e": 1.71, "guest's Bader volume, Å³": 13.6, "guest's moment, μB": 0.0, "relaxation volume, Å³": 6.2, "atoms around the guest (x y z from it, Å)": "Rh 0.69 -1.80 -1.90; Rh 0.57 1.87 -1.91; Rh -2.23 0.00 1.59; Si -0.42 -1.46 2.43; Si -0.40 1.51 2.41; Si 2.46 -1.59 -0.19; Si 2.44 1.67 -0.19; Si -1.83 0.89 -2.29; Rh 0.65 -3.00 0.78; Rh 0.65 3.08 0.77; Si -1.12 -3.04 -0.87; Si 1.61 0.06 2.97; Si -3.13 -1.40 -0.16; Si -3.14 1.44 -0.11"}, "the highest saddle, in r²SCAN": {"on a hop in which": "an atom of Rh moves 2.01 Å and an atom of Si moves 1.24 Å", "guest's nearest atoms' distances, Å": {"Si": [2.74, 2.8, 2.87, 2.89, 2.92, 3.14, 3.48, 3.53, 3.57], "Rh": [2.77, 2.82, 2.86, 3.11, 3.14, 3.28, 3.4]}, "guest's Bader charge, e": 1.67, "guest's Bader volume, Å³": 13.4, "guest's moment, μB": 0.0, "relaxation volume, Å³": 16.5, "atoms around the guest (x y z from it, Å)": "Si -0.53 1.45 2.27; Rh -2.40 -0.15 1.37; Si -0.58 -1.59 2.23; Rh 0.40 -1.80 -2.13; Rh 0.58 1.85 -2.10; Si 2.36 1.59 -0.41; Si 2.31 -1.67 -0.42; Si -0.84 0.19 -2.79; Rh 0.54 3.00 0.59; Si 1.45 -0.05 2.78; Rh 0.48 -3.06 0.54; Rh -2.66 -0.54 -1.84; Rh 3.22 -0.06 1.09; Si -1.18 3.08 -1.11"}, "path": {"about": "Energies here are r²SCAN's with the quicker settings, over form A, which is the lowest with the final ones. These hops can be repeated without end, and each round advances the guest by 1.55 Å along [0 1 0] on average.", "forms": {"A": {"energy, eV": 0.0, "form": "The guest lies off the sites, 1.02 Å from the nearest. Empty or shared sites: Rh (1.0 Å from the guest), Si (1.4 Å from the guest), Rh (3.6 Å from the guest). An atom of Si (3.1 Å from the guest) lies off the sites, 2.4 Å from an atom of Rh."}, "B": {"energy, eV": 2.24, "form": "The guest lies off the sites, 0.83 Å from the nearest. Empty or shared sites: Rh (0.8 Å from the guest), Si (1.6 Å from the guest), Rh (3.7 Å from the guest), Rh (3.7 Å from the guest). An atom of Si (2.9 Å from the guest) lies off the sites, 2.22 Å from an atom of Rh. An atom of Rh (3.2 Å from the guest) lies off the sites, 2.22 Å from an atom of Si."}, "C": {"energy, eV": 0.81, "form": "The guest lies off the sites, 0.98 Å from the nearest. Empty or shared sites: Rh (1.0 Å from the guest), Si (1.5 Å from the guest), Rh (2.3 Å from the guest). An atom of Si (2.8 Å from the guest) lies off the sites, 2.21 Å from an atom of Rh."}, "D": {"energy, eV": 0.98, "form": "The guest lies off the sites, 1.07 Å from the nearest. Empty sites: Rh (1.1 Å from the guest), Rh (1.9 Å from the guest)."}}, "hops": [{"from": "A", "to": "B", "in which": "an atom of Rh moves 2.01 Å and an atom of Si moves 1.24 Å", "top, eV": 2.38}, {"from": "B", "to": "A", "in which": "an atom of Rh moves 2.01 Å and an atom of Si moves 1.24 Å", "top, eV": 2.38}, {"from": "A", "to": "C", "in which": "an atom of Rh moves 2.74 Å and an atom of Si moves 1.27 Å", "top, eV": 2.28}, {"from": "C", "to": "D", "in which": "an atom of Si moves 1.63 Å", "top, eV": 1.25}, {"from": "D", "to": "D", "in which": "the guest moves 0.87 Å", "top, eV": 0.99}, {"from": "D", "to": "C", "in which": "an atom of Si moves 1.63 Å", "top, eV": 1.25}, {"from": "C", "to": "A", "in which": "an atom of Rh moves 2.74 Å and an atom of Si moves 1.27 Å", "top, eV": 2.28}]}, "notes_on_the_results": {"doubts": ["In r²SCAN the guest and a vacancy on the Rh sites still attract by 0.51 eV when 4.2 Å apart. If that comes from the cell's size, that site's solution, binding and activation energies are off by up to as much.", "A host atom's hop limits the path, and atoms can take wrong sites well under its top. Cycles with two host atoms on wrong sites weren't tried, so the barrier is an upper bound.", "The host's atoms are arranged otherwise in the lowest pair than round the lone vacancy. The other methods take r²SCAN's choice for each, which may itself make their binding energies differ."]}, "run_times": ["r²SCAN relaxation of the perfect supercell, in our DFT code (96 atoms): 36 s on 16 vCPUs (AMD EPYC).", "r²SCAN single points at the full cutoff, on the fine mesh with a search for lower electronic states, and on the coarse mesh, in our DFT code, 9 runs (95 to 96 atoms): 26 to 65 s each on one H100.", "single points in PBEsol, RPBE, optB86b-vdW, in our DFT code, 4 runs (95 to 96 atoms): 8 to 48 s each on one H100.", "relaxations of a reference crystal or molecule in each functional, in our DFT code, 8 runs (1 to 8 atoms): 6 to 69 s each on 8 vCPUs (AMD EPYC).", "a search for forms and paths with the learned potential PET-OMat-S 1.0, which only proposes structures (95 atoms): 1,959 s on 8 vCPUs (AMD EPYC).", "a stretch of the search for the lowest path, which is many r²SCAN relaxations and elastic bands, in our DFT code (95 atoms): 417 s on one H100.", "a search for single sites' forms with the learned potential PET-OMat-S 1.0, which only proposes structures, 2 runs (95 to 96 atoms): 37 to 259 s each on 4 vCPUs (AMD EPYC).", "r²SCAN relaxations of one site, in our DFT code, 2 runs (95 to 96 atoms): 41 to 76 s each on 8 vCPUs (AMD EPYC, AMD EPYC 9755)."]}